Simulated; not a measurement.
{"formula": "La3RhIr2Sn3", "space_group": "P-62m", "property": "Bader charges", "method": {"name": "r²SCAN, with Bader's analysis of the density", "program": "our DFT code", "known_error": "In our tests on over 100 crystals, our DFT code's and VASP's mean charges of an element differed by 0.01 e in the median, and by about 0.3 e at most, in perchlorates, where our DFT code's match a calculation with all the electrons."}, "notes": ["A Bader charge is not an oxidation state: in a salt it's usually smaller, and in an alloy it also counts how the atoms share the space.", "Our own script averages the atoms' charges, and gives any maximum of the density on a bond between two like atoms of a non-metal or metalloid to those atoms.", "Electrons between the atoms, as in an electride, count as an atom's unless the density has a maximum there.", "The values leave out spin–orbit coupling."], "structure": {"cell": {"a": 7.514, "c": 4.242}, "sites": [["La", "3f", 0.4181, 0, 0], ["Rh", "1a", 0, 0, 0], ["Ir", "2d", "1/3", "2/3", 0.5], ["Sn", "3g", 0.7551, 0, 0.5]], "relaxed_in": "r²SCAN", "starting_structure": "a calculated one from the Open Quantum Materials Database"}, "values": {"mean_charges_e": {"La": 1.46, "Rh": -1.08, "Ir": -1.58, "Sn": -0.04}, "mean_basin_volumes_Å3": {"La": 21.0, "Rh": 21.6, "Ir": 27.0, "Sn": 22.9}}, "ground_state": {"method": "r²SCAN", "program": "our DFT code", "energy_above_hull_meV_per_atom": 1, "magnetic_order": "none"}, "run_times": {"this_property": ["Our DFT code, r²SCAN single point with Bader charges (9 atoms, 588 k-points): 46 s on 4 vCPUs (AMD EPYC)."]}}